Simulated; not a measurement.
{"formula": "IF7", "space_group": "Aea2", "property": "relaxed structure and formation energy", "method": {"name": "r²SCAN+rVV10", "program": "our DFT code", "known_error": "On crystals of molecules or chains in our tests, it missed measured formation enthalpies by 0.07 eV per atom and volumes by 3% on average; but in 131 F-rich crystals, r²SCAN+rVV10, mostly without a U, made every volume smaller than the measured one, by 6% on average. Its competing phases and elements may have used any of our builds. Put on one zero, their energies agreed within 0.13 meV per atom in nine of ten, but about one magnetic run in fifty ended in another state."}, "notes": ["A learned potential took the relaxation's first steps, and DFT finished it. No distortion of lower symmetry was looked for, except any that an order of spins or orbitals brings, so the crystal may be unstable against one.", "The values with spin–orbit coupling rest on a further run, with no atom moved. All the others leave it out. In our tests on six compounds, our DFT code and VASP differed by 0.01 eV per atom on average in the coupling's effect on the formation energy.", "The hull is built from a list of measured and predicted phases of these elements, in the same method. Most of those were relaxed by a learned potential and then loosely by DFT, which in a few left the potential's cell as it was.", "The cohesive energy is relative to free atoms, and not to free molecules.", "A label such as F1 counts that element's sites, in the structure's order.", "The formation energy is relative to solid I₂ and F₂ molecules.", "Another structure of this formula may hold other molecules, as an isomer does, and then isn't a form of the same compound.", "In a crystal of molecules, the gap in r²SCAN+rVV10 was typically 35 to 45% narrower than by G₀W₀ in our tests."], "structure": {"cell": {"a": 8.797, "b": 8.452, "c": 5.93}, "sites": [["I", "4a", 0, 0, 0], ["F", "4a", 0, 0, 0.3152], ["F", "8b", 0.1004, 0.08, 0.745], ["F", "8b", 0.1044, 0.1825, 0.0907], ["F", "8b", 0.1676, 0.3736, 0.5114]], "relaxed_in": "r²SCAN+rVV10", "before_relaxation": {"source": "a calculated one from the Materials Project", "space_group": "Aea2", "cell": {"a": 8.907, "b": 8.566, "c": 6.027}, "sites": [["I", "4a", 0, 0, 0], ["F", "4a", 0, 0, 0.3103], ["F", "8b", 0.096, 0.0825, 0.749], ["F", "8b", 0.1088, 0.1756, 0.0917], ["F", "8b", 0.1626, 0.3719, 0.5072]]}}, "values": {"formation_energy_eV_per_atom": -1.472, "energy_above_hull_meV_per_atom": 0, "cohesive_energy_eV_per_atom": 2.43, "band_gap_eV": 2.67, "gap_is_direct": false, "least_direct_gap_eV": 2.76, "density_g_per_cm3": 3.92, "volume_Å3_per_atom": 13.78, "magnetic_order": "none", "formation_energy_with_spin_orbit_eV_per_atom": -1.46, "band_gap_with_spin_orbit_eV": 2.68, "least_direct_gap_with_spin_orbit_eV": 2.77, "dimensions_of_bonding": 0, "is_polar": true, "nearest_neighbours_Å": {"I–F": 1.82}, "neighbours": {"I": "7 F (2 at 1.82, 3 at 1.87 and 2 at 1.88 Å) [distorted IF₇ pentagonal bipyramid]", "F1": "1 I at 1.87 Å", "F2": "1 I at 1.88 Å", "F3": "1 I at 1.87 Å", "F4": "1 I at 1.82 Å"}, "lowest_mixture_of_other_formulas": [{"formula": "IF6", "space_group": "Pnma", "share_of_atoms": 0.875, "formation_energy_eV_per_atom": -1.549, "structure_is_from": "Alexandria"}, {"formula": "F2", "space_group": "Cmce", "share_of_atoms": 0.125, "formation_energy_eV_per_atom": -0.092, "structure_is_from": "the Materials Project"}], "energy_above_that_mixture_meV_per_atom": -105}, "measured": ["Measured: density 3.62 g/cm³ (I, orthorhombic, 128 K)."], "notes_on_the_results": {"notes": ["The strongest bonds, judged by their lengths, form separate IF₇ groups, and the shortest contact between those is F–F at 2.62 Å.", "Another structure of this formula, one from the Materials Project in space group Pcca, lies 4 meV per atom below the crystal, which counts as a tie, and its volume is about 2% smaller.", "No moments survive from a start with parallel spins.", "The band gap is indirect, from the zone-boundary point k = (0.5, 0.5, 0.5) to Γ. The least direct gap lies at Γ. Here k is in the reciprocal axes of the conventional cell."]}, "run_times": {"relaxation_and_ground_state": ["The learned potential PET-MAD, first guess at the structure, which DFT may not use (16 atoms): 17 s on 4 vCPUs (AMD EPYC).", "Our DFT code, r²SCAN+rVV10 single point, 2 runs (16 atoms): 12 s (32 k-points) and 33 s (48 k-points, spin-polarised) on 4 vCPUs (Intel Xeon).", "Our DFT code, r²SCAN+rVV10 relaxation, 2 runs (16 atoms): 7 s (48 k-points, 9 steps) and 13 s (180 k-points, 2 steps) on 16 vCPUs.", "Our DFT code, r²SCAN+rVV10 single point with band energies (16 atoms, 48 k-points, bands at 56 k-points): 13 s on 16 vCPUs (Intel Xeon).", "Our DFT code, r²SCAN+rVV10 single point with band energies (16 atoms, 48 k-points, bands at 14 k-points): 21 s on 4 vCPUs (Intel Xeon).", "Our DFT code, r²SCAN+rVV10+SOC single point with band energies (16 atoms, 32 k-points, bands at 11 k-points): 21 s on 16 vCPUs (Intel Xeon).", "Together these used 20 vCPU-minutes."]}}